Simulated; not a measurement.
{"formula": "C10H8N2O6V2Zn", "space_group": "P-1", "property": "band gap", "method": {"name": "HSE06, without phonons or spin–orbit coupling, but for the values that name the coupling", "program": "dft", "known_error": "In our tests on 25 oxides of early transition metals to which it gave 2 to 4 eV, HSE06 missed the measured gap, mostly an edge of absorption, by 0.4 eV on average, and was usually too wide."}, "notes": ["Coordinates of k are in the reciprocal axes of the conventional cell."], "values": {"band_gap_eV": 3.47, "gap_type": "direct", "valence_top_at": "Γ", "conduction_bottom_at": "Γ", "least_direct_gap_eV": 3.47, "band_gap_with_spin_orbit_eV": 3.47}, "structure": {"cell": {"a": 7.986, "b": 8.084, "c": 10.214, "alpha": 72.06, "beta": 84.24, "gamma": 76.42}, "sites": [["N", "2i", 0.0905, 0.2618, 0.0742], ["N", "2i", 0.1227, 0.9284, 0.7672], ["H", "2i", 0.0801, 0.4172, 0.6782], ["H", "2i", 0.1344, 0.748, 0.1834], ["H", "2i", 0.1904, 0.069, 0.5717], ["H", "2i", 0.3019, 0.3736, 0.0576], ["H", "2i", 0.3048, 0.4804, 0.8022], ["H", "2i", 0.3457, 0.8108, 0.0556], ["H", "2i", 0.4668, 0.1046, 0.6424], ["H", "2i", 0.455, 0.0264, 0.1124], ["Zn", "2i", 0.0938, 0.1423, 0.2844], ["V", "2i", 0.2344, 0.7269, 0.4764], ["V", "2i", 0.3785, 0.3891, 0.3463], ["C", "2i", 0.0329, 0.7691, 0.9904], ["C", "2i", 0.0381, 0.7167, 0.1332], ["C", "2i", 0.0832, 0.3744, 0.7897], ["C", "2i", 0.1606, 0.8608, 0.9008], ["C", "2i", 0.2071, 0.4099, 0.8572], ["C", "2i", 0.2075, 0.3497, -0.0001], ["C", "2i", 0.2291, 0.0152, 0.6779], ["C", "2i", 0.3128, 0.8746, 0.9488], ["C", "2i", 0.3814, 0.0365, 0.7176], ["C", "2i", 0.4239, 0.9632, 0.855], ["O", "2i", 0.0599, 0.7734, 0.571], ["O", "2i", 0.2305, 0.8913, 0.3301], ["O", "2i", 0.2388, 0.5243, 0.4418], ["O", "2i", 0.2824, 0.234, 0.3325], ["O", "2i", 0.4179, 0.513, 0.1946], ["O", "2i", 0.4223, 0.7046, 0.5637]], "relaxed_in": "r²SCAN+rVV10", "starting_structure": "a measured one from the Crystallography Open Database"}, "ground_state": {"method": "r²SCAN+rVV10", "program": "dft", "energy_above_hull_meV_per_atom": 163, "band_gap_eV": 2.73, "magnetic_order": "none"}, "notes_on_the_results": {"notes": ["The valence bands are as high at the zone-boundary point k = (0, 0, 0.5), to within 0.01 eV.", "Spin–orbit coupling doesn't change the gap in r²SCAN on this structure, and so is taken not to change HSE06's."]}, "run_times": {"this_property": ["HSE06 single point with band energies (58 atoms, 18 k-points, bands at 6 k-points): 45 s on 32 vCPUs (AMD EPYC).", "r²SCAN single point, 2 runs (58 atoms): 13 s (18 k-points) and 29 s (75 k-points) on 16 vCPUs (AMD EPYC).", "r²SCAN single point with band energies, 2 runs (58 atoms, 18 k-points): 13 s (bands at 15 k-points) and 31 s (bands at 94 k-points) on 16 vCPUs (AMD EPYC).", "r²SCAN+SOC single point with band energies (58 atoms, 18 k-points, with a search for the band edges over many further k-points): 38 s on 16 vCPUs (AMD EPYC).", "Together these used 57 vCPU-minutes.", "Of these, the runs added for a study of the band edges with spin–orbit coupling (methods run: r²SCAN, r²SCAN+SOC) used 33 vCPU-minutes.", "A calculation may also rest on runs that weren't added for it."]}}